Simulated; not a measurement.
{"material": "amorphous Si₆₂Al₁₈P₁₃Mg₇ oxide", "nominal_atomic_percent": {"Al": 6.2, "Mg": 2.41, "O": 65.58, "P": 4.48, "Si": 21.34}, "how_its_cells_were_made": "The learned potential PET-MAD-S 1.6 cooled 6 melts of about 99 atoms (starting temperature 4000 to 4400 K) at 87 to 97 K/ps, with its pressure corrected to DFT's, to 45% of their starting temperature, and then to 300 K in a few ps. VASP, in r²SCAN+rVV10 without spin, then relaxed each glass's atoms and volume at 0 K. Springs kept the hot anions from pairing. So fast a quench leaves more disorder than a real glass has, and the composition may really crystallise or unmix.", "cell": "Number 5 of 6. One cell's values scatter about the glass's.", "atoms_in_the_cell": {"Al": 6, "Mg": 2, "O": 63, "P": 4, "Si": 21}, "structure": {"method": "A learned potential's quench, last relaxed in r²SCAN+rVV10 by our DFT code.", "cubic_cell_side_angstrom": 11.221, "positions_angstrom": {"Al": [[10.63, 10.19, 4.69], [9.55, 10.24, 7.76], [9.23, 5.83, 10.39], [3.45, 4.59, 10.29], [3.38, 3.12, 6.14], [0.42, 9.33, 10.09]], "Mg": [[10.26, 3.53, 9.61], [6.77, 10.14, 0.8]], "O": [[5.03, 3.32, 9.77], [1.09, 8.22, 6.07], [0.37, 4.98, 2.08], [9.4, 3.06, 7.84], [5.65, 11.2, 10.9], [10.74, 4.84, 5.83], [1.41, 1.2, 9.0], [5.23, 6.97, 2.1], [3.23, 8.15, 4.51], [9.27, 5.07, 0.73], [6.58, 7.84, 8.39], [1.93, 3.95, 6.7], [0.27, 7.73, 10.71], [7.03, 3.97, 4.5], [5.57, 8.93, 3.81], [10.85, 5.4, 9.76], [4.45, 4.12, 5.23], [3.76, 0.52, 9.35], [6.68, 3.4, 7.8], [6.97, 8.76, 10.73], [8.74, 2.51, 5.42], [7.98, 10.67, 2.05], [2.1, 5.72, 10.77], [7.68, 7.73, 3.13], [2.45, 10.83, 7.13], [2.96, 5.42, 2.49], [5.15, 8.86, 6.33], [8.66, 7.3, 9.68], [2.95, 6.46, 6.41], [10.98, 2.13, 10.65], [6.06, 1.24, 8.77], [1.05, 10.76, 4.89], [3.92, 7.85, 8.42], [2.42, 3.15, 10.53], [1.41, 0.85, 0.49], [1.98, 9.89, 9.62], [10.12, 0.98, 1.69], [4.54, 5.16, 0.3], [1.3, 6.43, 4.2], [5.31, 4.46, 2.73], [9.35, 4.15, 3.29], [10.05, 9.42, 6.24], [1.47, 6.89, 8.52], [0.01, 2.31, 6.03], [4.4, 2.49, 7.44], [3.65, 5.23, 8.64], [9.59, 0.18, 4.11], [8.31, 5.26, 6.91], [8.27, 9.61, 8.74], [8.4, 4.52, 9.53], [10.95, 9.27, 8.4], [10.22, 6.99, 7.24], [10.64, 10.58, 10.82], [9.82, 6.67, 2.6], [1.33, 3.85, 4.16], [5.88, 6.3, 4.54], [3.76, 10.64, 4.9], [9.02, 6.76, 4.95], [2.69, 1.68, 5.44], [8.02, 1.93, 2.96], [5.41, 10.08, 8.61], [9.53, 0.62, 7.26], [9.96, 8.79, 3.74]], "P": [[7.63, 8.39, 9.44], [9.13, 7.55, 3.62], [5.44, 2.72, 8.49], [5.22, 0.11, 9.49]], "Si": [[4.46, 5.5, 1.82], [5.2, 8.61, 7.91], [2.15, 7.26, 5.28], [2.35, 11.13, 8.7], [11.07, 8.34, 7.05], [0.74, 3.73, 5.68], [10.99, 0.69, 0.4], [4.41, 9.19, 4.92], [8.28, 3.13, 4.0], [1.55, 5.15, 3.19], [8.88, 0.56, 2.71], [6.04, 7.43, 3.4], [0.92, 6.41, 10.02], [5.6, 4.67, 4.3], [2.41, 0.12, 5.54], [8.11, 4.1, 8.01], [9.75, 2.03, 6.55], [3.0, 6.53, 8.03], [9.99, 5.09, 2.14], [9.62, 5.91, 6.22], [1.48, 1.93, 10.47]]}}, "density": {"method": "The volume that VASP's r²SCAN+rVV10 gave after the learned potential's quench.", "known_error": "It was 4% from the measured density (root mean square) in 45 oxide glasses and dense films.", "g_per_cm3": 2.27}, "thermal_conductivity": {"method": "Calculated by the harmonic theory of Allen and Feldman, in r²SCAN+rVV10 without spin, by our plane-wave PAW DFT code. That relaxed the cell's atoms again at its volume, to 0.003 eV/Å, and found its force constants by perturbation theory, at 500 eV and Γ. They were interpolated to 4×4×4 wavevectors, with the long-ranged forces of the Born charges. A mode's diffusivity sums its couplings to the others by the heat flux, and we gave that sum's delta function a Gaussian's standard deviation of 1.5 meV, which is four spacings of the lower half of the modes. The modes have Bose–Einstein statistics, and the structure is frozen at every temperature. Anharmonicity, the long free paths of sound waves, any electrons' heat and a film's interfaces are left out.", "known_error": "It usually reads low, and it failed its check on films. For about 55 bulk oxide glasses at room temperature, it gave a median 0.8 of the measured value, and 0.65 to 1.1 for eight in ten. About a quarter of those were measured as diffusivities, which we multiplied by our own heat capacities. For 19 oxide and nitride films the median was 0.8 too, but that range was 0.5 to 1.6, and it predicted the changes between one laboratory's films no better than assuming none. In–Zn and In–Ga–Zn oxides read 0.45 to 0.75, and no oxide of Hf or Zr could be checked. Other temperatures are nearly unchecked, and the cold values can be much lower still, as Si₃N₄'s was at 100 K.", "at_300_k_w_per_m_k": 0.837, "along_x_y_and_z_at_300_k_w_per_m_k": [0.958, 0.882, 0.671], "by_temperature_w_per_m_k": {"100 K": 0.412, "150 K": 0.573, "200 K": 0.688, "250 K": 0.773, "300 K": 0.837, "400 K": 0.926, "500 K": 0.983, "600 K": 1.02}}, "dielectric_response": {"method": "Perturbation theory in r²SCAN+rVV10 by our DFT code, on a shifted 2×2×2 mesh, with the ions' part from the harmonic modes at Γ. One soft mode can dominate that part in a cell.", "known_error": "These weren't themselves checked against measurements. In 356 oxide cells both constants were a median 2% above those of a method in VASP, whose static constant erred by about 25% against measured oxides. That one was 1.6 to 1.8 times too high for five of nine films with much La or Zr, and only 0.4 to 0.6 of the four highest measured constants, those of Nb₂O₅, SrTa₂O₆, LaLuO₃ and a bismuth borate.", "electronic_dielectric_constant": 2.19, "static_dielectric_constant": 4.41, "mean_born_charges_e": {"Al": 2.76, "Mg": 2.02, "O": -1.6, "P": 3.59, "Si": 3.14}}, "run_times": ["r²SCAN+rVV10 relaxation, perturbation theory with a field and Allen–Feldman sums in our DFT code (96 atoms): 380 s on 16 vCPUs (AMD EPYC)."]}